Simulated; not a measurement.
{"formula": "ZrIn3", "space_group": "I4/mmm", "property": "dilute substitutional solute", "of": {"solute": "Si"}, "method": {"name": "r²SCAN supercell, relaxed in a fixed cell and corrected for its strain", "program": "our DFT code", "known_error": "In pure non-magnetic metals, plain r²SCAN missed 22 measured heats of solution by 0.13 eV on average and up to 0.5, 32 changes of volume by 0.6 Å³ and up to 3.8, with transition metals' the worst, and 18 bindings with a vacancy by 0.07 eV and up to 0.2, and all three heats at saturation were 0.3 to 0.7 eV too high; no compound was checked."}, "notes": ["One atom of Si took the place of one of In or Zr in a supercell of 48 atoms that repeats every 10.3 Å, and the atoms were relaxed in the fixed cell. Each of three unlike sites was calculated.", "An element's sites are numbered in the order in which the structure lists them."], "caution": "Some of these results are doubtful; see the notes after them.", "structure": {"cell": {"a": 4.255, "c": 9.888}, "sites": [["Zr", "2a", 0, 0, 0], ["In", "2b", 0, 0, 0.5], ["In", "4d", 0, 0.5, 0.25]], "relaxed_in": "r²SCAN", "starting_structure": "a calculated one from the Materials Project"}, "values": {"replaces": "In", "site": ["In", "2b", 0, 0, 0.5], "heat_of_solution_from_its_element_eV": -0.12, "chemical_potential_of_the_replaced_atom_for_that_heat_from_its_element_eV": -0.13, "heat_of_solution_at_saturation_eV": 0.76, "change_of_volume_Å3_per_solute_atom": -8.6}, "ground_state": {"method": "r²SCAN", "program": "our DFT code", "energy_above_hull_meV_per_atom": 0, "magnetic_order": "none"}, "repeats": [{"of": "a solute", "report": ["Si as a solute, by VASP in r²SCAN, with the atoms where our DFT code left them, and our DFT code's values in brackets: its heat of solution is −0.13 eV (−0.12), its heat at saturation is 0.76 eV (0.76) and it changes the volume by −8.8 Å³ (−8.6).", "Only the sites that gave those values were repeated. The repeat keeps the first calculation's atoms and supercell, so it doesn't show whether a lower form was missed, or test the supercell's size. It takes the first calculation's corrections for finer k-points and for the cell's swelling, its bulk modulus, and its chemical potentials as counted from the elements."], "run_times": {"this_calculation": ["Our DFT code, r²SCAN single point (4 atoms, 216 k-points): 10 s on 4 vCPUs (AMD EPYC)."]}}], "notes_on_the_results": {"notes": ["Its heat of solution on In1 is −0.12 eV, counted from Si (space group Fd-3m), so dissolving it gives off heat. That is for the growth of the host that favours the solute most, with a chemical potential, counted from the element at 0 K, of −0.13 eV for In, in equilibrium with solid Zr₂In₅ (structure by analogy). The heat would be 0.46 eV on In2 and 2.06 eV on Zr, in the growth that favours each. So those differences needn't be site preferences. The Si prefers the site of In1 to that of Zr by 2.39 eV where the host is grown poorest in In, and the site of In1 to that of Zr by 2.11 eV where it is poorest in Zr. At saturation the heat on In1 is 0.76 eV, with chemical potentials, counted from the elements at 0 K, of −0.82 eV for Si and −0.07 eV for In, in equilibrium with solid ZrIn₆ from our own calculations and solid ZrSi from the Materials Project. That heat depends on how stable solid ZrIn₆ really is, for which only a predicted structure was used. The higher the heat at saturation, the less dissolves.", "With the Si on In1, relaxing moves the nearest atoms: 4 Zr by 0.24 Å inwards; 8 In by 0.03 Å outwards. The Si stays on the site, and as nearest neighbours has 4 Zr at 2.77 Å and 8 In at 3.29 Å. By the cell's stress and the host's bulk modulus, each atom of Si would shrink the crystal by 8.6 Å³, or 39% of a mean atom's volume. For the fixed cell's strain, 0.01 eV has been taken off its energy there. This state has no moments, and no run started with one on the solute.", "On In2 the Si would change the volume by −8.9 Å³, and has 8 In at 2.92 to 3.30 Å and 4 Zr at 3.17 Å. On Zr it would change the volume by +8.8 Å³, ends 0.89 Å off the site, and has 4 In at 2.65 to 2.87 Å.", "No site between the atoms was calculated. Each cell was relaxed again after the Si had been pushed 0.3 Å off its place, so that no symmetry could hold it. That lowered the cell's energy by 0.23 eV for the lone Si on Zr, and the results above are for that form. A lower form may still have been missed. Zero-point motion and the entropy of vibrations are left out.", "The remaining notes are on the crystal's structure and ground state.", "Only estimates put some other structures of this formula higher, so one may still be lower. They rest partly on a stored DFT result in ABINIT's r²SCAN, shifted by a fit to the scale of our DFT code's r²SCAN, and partly on a structure that a learned potential relaxed, and DFT didn't."]}, "run_times": {"this_property": ["Our DFT code, r²SCAN single point, 11 runs: from 19 s (4 atoms, 1,800 k-points) to 4.7 min (48 atoms, 150 k-points) on 16 vCPUs (AMD EPYC), summing to 18 min.", "Our DFT code, r²SCAN relaxation in a fixed cell, 10 runs (48 atoms, 18 k-points): from 29 s (4 steps) to 86 s (9 steps) on 16 vCPUs (AMD EPYC), summing to 8.1 min.", "Its runs, timed or not, include those on the perfect crystal, but not any shared ones behind its elements' energies and its competing phases."]}}